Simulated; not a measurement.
{"material": "amorphous Si₂N₂O", "defect": "Br in place of N", "method": "These results are calculated by density functional theory, in the hybrid HSE06 unless a key names another functional. The film is modelled by 6 periodic cells, with no surface, which were chosen from 32 for a low energy, a wide gap and few dangling bonds. First the learned potential PET-MAD-S 1.6 quenched 1 from the melt at about 60 K/ps, with springs to keep hot anions from pairing; learned NEP potentials quenched 5 from the melt at about 4 K/ps and a chosen density, with springs against gas molecules, and the learned PET-MAD-S 1.6 annealed those. r²SCAN then aged each by keeping whichever of over 100 local disturbances lowered it, and r²SCAN+rVV10 relaxed it to zero stress. Plain r²SCAN then relaxed its atoms once more. Each site is a random N atom of a cell. The film only relaxes about the defect, and isn't melted or annealed with it, so an impurity that was there during growth may be bonded otherwise. Our plane-wave PAW DFT code relaxed each charge at fixed volume and spin, first in r²SCAN (500 eV) from distorted starts and from the neighbouring charges' structures, and then in HSE06 (450 eV) from the best of those, at the k-point (¼, ¼, ¼), with Γ too for the band edges. Spin–orbit coupling and zero-point motion are left out. Charged cells have Kumagai and Oba's correction, and vertical levels that of Gake et al., both in our own code, with the film's dielectric constants from perturbation theory in r²SCAN, at Γ in one to three of its cells.", "known_error": "In our tests, mostly on vacancies, H and main-group guests in oxides and nitrides, a site's thermodynamic level in HSE06 moved by 0.05 eV in VASP at the same structures (root mean square), by 0.2 in a cell four times as large, and by 0.2 with 60% more starts, which moved a mean of six sites by 0.1. Most hardly moved, and a few by 1 eV or more. Those starts moved HSE06's vertical levels by 0.4 eV, and formation energies in both HSE06 and r²SCAN by 0.2, apart from two sites in Si₃N₄. Where we compared them, HSE06's gaps of such cells lay from about 1.5 eV under measured ones (SiO₂ and AlN) to about 1 over (Nb₂O₅), so whether a level near an edge is in a real film's gap isn't settled.", "check_against_measurements": "We found no measured level of an identified defect in an amorphous nitride. In HSE06, eleven vertical levels in amorphous oxides were 0.9 eV from measured absorption, photoemission and detrapping energies (root mean square), which misses our bar of 0.6, though an absorption also has the attraction that these leave out. The error in a change was 1.2 eV, against 2.1 for predicting none. HSE06's thermodynamic levels in two silicate glasses failed against redox potentials in melts: under 80% of pairs were in order, and changes were worse than predicting none. A melt compensates each charge and these cells don't, and the errors follow the defect's charge, by about 1 eV for each unit.", "warnings": ["Some of these results are doubtful; see the notes after them."], "definitions": "A level is the Fermi level at which two relaxed charges are equal in energy, whatever barrier lies between them. A vertical level keeps the atoms of its first charge, and has no attraction between electron and hole. Each method's edges are its own highest filled and lowest empty levels of the same cell with nothing added. They can be tail states, and they and the film's own traps can lie on the miscoordinated atoms that a fast quench leaves. U is the level at which a charge gains an electron less that at which it loses one. It is given only at sites where every carrier is on or beside the defect, so its mean needn't be the difference of the mean levels. A carrier counts as spread if under about half of it lies in a sphere of 15 atoms' volume. So small a cell can't hold a shallow, hydrogen-like state. A state with no unpaired electron is spin-restricted. Each method has its own state of each charge, which is the lowest that it found, except that one with a spread carrier has to be 0.7 eV lower to count, and one with a carrier trapped elsewhere 0.5 eV. Charges that weren't tried can be lower, as the film itself can trap further carriers. A bond is any contact within 0.45 Å of the covalent radii's sum that no third atom bridges at over 80°. Formation energies have the Fermi level at the method's own valence edge, and exchange atoms with solid Br₂ and N₂ molecules. They leave out what the glass itself gained, where undoing the defect shows a gain. An atom's spin or share is that in its Voronoi cell.", "charges_tried": ["+2", "+1", "0", "−1"], "site": "1 of 6", "place_angstrom": [8.3, 6.75, 2.13], "bonds_of_the_N_that_was_there_in_r2scan": "Si at 1.74, Si at 1.79, Si at 1.83 Å", "the_host_cells_atoms_by_number_of_bonds_in_r2scan": {"N": {"3": 44}, "O": {"2": 22}, "Si": {"4": 44}}, "structure_before_relaxing_made_from_the_r2scan_host": {"lattice_angstrom": [[11.022, -0.137, 0.061], [-0.137, 10.921, 0.035], [0.061, 0.035, 10.791]], "positions_angstrom": {"N1": [3.45, 0.89, 3.95], "N2": [7.99, 3.3, 9.17], "N3": [1.53, 9.65, 4.34], "N4": [6.12, 5.06, 7.89], "N5": [3.49, 0.44, 9.02], "N6": [10.26, 2.83, 3.14], "N7": [5.55, 7.4, 6.23], "N8": [6.37, 1.04, 4.39], "N9": [5.03, 4.61, 10.49], "N10": [3.64, 9.05, 10.58], "N11": [4.93, 0.68, 6.58], "N12": [4.88, 2.7, 8.5], "N13": [4.54, 2.79, 2.05], "N14": [6.62, 2.12, 0.44], "N15": [1.38, 8.79, 1.58], "N16": [0.16, 9.2, 6.72], "N17": [6.08, 4.74, 2.17], "N18": [4.64, 6.94, 9.14], "N19": [0.5, 1.02, 10.42], "N20": [4.67, 9.4, 4.94], "N21": [1.73, 7.89, 9.53], "N22": [10.86, 1.03, 7.78], "N23": [0.22, 6.28, 5.93], "N24": [6.95, 2.76, 6.6], "N25": [2.53, 2.38, 7.16], "N26": [7.3, 9.43, 4.46], "N27": [10.36, 9.59, 9.31], "N28": [8.84, 5.11, 7.34], "N29": [10.56, 7.89, 3.03], "N30": [3.05, 0.75, 0.91], "N31": [2.53, 7.8, 6.18], "N32": [10.37, 7.36, 0.24], "N33": [9.1, 0.98, 10.05], "N34": [9.21, 7.87, 5.26], "N35": [0.75, 1.43, 5.12], "N36": [8.6, 5.72, 10.04], "N37": [2.05, 6.96, 3.7], "N38": [0.64, 3.85, 7.04], "N39": [9.26, 0.19, 4.24], "N40": [9.79, 4.44, 0.94], "N41": [3.1, 6.57, 0.95], "N42": [4.09, 9.12, 7.78], "N43": [10.11, 7.2, 8.21], "O44": [8.88, 10.09, 6.84], "O45": [9.87, 9.85, 1.2], "O46": [10.54, 3.34, 9.5], "O47": [2.37, 10.61, 6.56], "O48": [6.84, 0.93, 8.58], "O49": [6.06, 7.17, 3.55], "O50": [3.49, 4.93, 3.18], "O51": [5.25, 3.57, 4.64], "O52": [3.29, 4.76, 8.22], "O53": [2.64, 5.07, 5.75], "O54": [0.96, 5.16, 2.22], "O55": [7.74, 3.3, 3.99], "O56": [2.48, 2.73, 9.91], "O57": [1.22, 2.88, 1.32], "O58": [0.76, 0.7, 2.84], "O59": [7.61, 0.08, 2.02], "O60": [5.17, 0.2, 2.26], "O61": [9.73, 3.52, 5.61], "O62": [5.55, 10.76, 10.72], "O63": [5.86, 6.99, 0.84], "O64": [9.43, 5.41, 3.97], "O65": [7.38, 7.38, 8.23], "Si66": [5.92, 6.76, 7.84], "Si67": [9.25, 3.81, 4.11], "Si68": [10.39, 4.69, 6.56], "Si69": [5.65, 3.52, 0.91], "Si70": [5.9, 1.73, 7.52], "Si71": [6.59, 2.67, 4.93], "Si72": [6.59, 6.4, 2.18], "Si73": [6.31, 0.56, 1.16], "Si74": [4.82, 4.06, 3.15], "Si75": [1.79, 0.45, 4.12], "Si76": [10.37, 7.54, 6.53], "Si77": [-0.01, 8.1, 9.4], "Si78": [3.89, 10.71, 10.58], "Si79": [7.62, 0.06, 3.66], "Si80": [3.29, 2.1, 8.67], "Si81": [8.79, 9.6, 5.28], "Si82": [3.92, 1.23, 2.32], "Si83": [9.26, 6.14, 0.75], "Si84": [4.81, 4.37, 8.78], "Si85": [4.87, 0.24, 4.88], "Si86": [9.22, 4.12, 10.12], "Si87": [6.03, 8.3, 4.73], "Si88": [10.08, 10.69, 10.61], "Si89": [1.87, 6.44, 5.35], "Si90": [4.15, 8.36, 6.25], "Si91": [1.65, 9.28, 5.99], "Si92": [9.28, 7.0, 3.66], "Si93": [0.86, 2.12, 6.69], "Si94": [7.5, 4.04, 7.65], "Si95": [10.61, 1.26, 3.86], "Si96": [2.34, 4.12, 7.06], "Si97": [3.67, 10.72, 7.55], "Si98": [4.69, 6.29, 10.82], "Si99": [10.53, 1.73, 9.34], "Si100": [10.69, 8.48, 1.47], "Si101": [2.33, 8.04, 0.41], "Si102": [8.66, 6.42, 8.5], "Si103": [7.6, 1.76, 9.76], "Si104": [0.05, 3.86, 1.82], "Si105": [10.28, 10.24, 7.7], "Si106": [1.23, 8.39, 3.25], "Si107": [1.76, 1.75, 0.3], "Si108": [2.42, 5.86, 2.42], "Si109": [3.47, 8.23, 9.07], "Br110": [8.3, 6.75, 2.13]}}, "gap_in_hse06_ev": 5.14, "gap_in_r2scan_ev": 4.16, "levels": [{"charges": "+2/+1", "above_valence_edge_in_hse06_ev": 2.86, "below_conduction_edge_in_hse06_ev": 2.27, "above_valence_edge_in_r2scan_ev": 2.1, "notes_on_hse06": ["Here a carrier lies mainly on the film's atoms beyond the defect's first neighbours at charge +1, in a trap that the film has anyway or that the defect made."]}, {"charges": "+1/0", "above_valence_edge_in_hse06_ev": 1.66, "below_conduction_edge_in_hse06_ev": 3.48, "above_valence_edge_in_r2scan_ev": 0.88, "notes_on_hse06": ["Here a carrier lies mainly on the film's atoms beyond the defect's first neighbours at charge +1, in a trap that the film has anyway or that the defect made."]}, {"charges": "0/−1", "above_valence_edge_in_hse06_ev": 3.7, "below_conduction_edge_in_hse06_ev": 1.44, "above_valence_edge_in_r2scan_ev": 2.93, "notes_on_hse06": ["Here a carrier lies mainly on the film's atoms beyond the defect's first neighbours at charge −1, in a trap that the film has anyway or that the defect made."]}, {"charges": "+2/0", "above_valence_edge_in_hse06_ev": 2.26, "below_conduction_edge_in_hse06_ev": 2.87, "above_valence_edge_in_r2scan_ev": 1.49}], "states_in_hse06": [{"charge": "+2", "unpaired_electrons": 0, "lowest_of_the_charges_tried_at_fermi_levels": "below 2.26 eV", "formation_energy_in_r2scan_ev": 0.44, "correction_included_in_hse06_ev": 1.19, "bonds_of_the_added_Br": "Si at 2.28, Si at 2.32 Å", "unpaired_electrons_tried_in_either_method": [0], "starts": {"HSE06": 1, "r²SCAN": 7}, "largest_force_ev_per_angstrom": 0.01, "relaxed_positions_of_atoms_that_moved_over_0.15_angstrom": {"N16": [0.29, 9.26, 6.88], "N23": [0.11, 6.39, 5.6], "N29": [10.71, 7.79, 3.11], "N32": [10.58, 7.34, 0.24], "N34": [9.33, 7.98, 5.43], "N36": [8.76, 5.67, 9.92], "N37": [2.19, 6.99, 3.64], "N41": [2.92, 6.48, 0.86], "O49": [5.87, 7.17, 3.6], "O63": [5.48, 6.99, 0.92], "O64": [9.26, 5.48, 3.79], "Si72": [6.1, 6.36, 2.24], "Si76": [10.48, 7.67, 6.65], "Si83": [9.55, 6.04, 0.5], "Si92": [9.98, 6.85, 4.3], "Si98": [4.51, 6.22, 10.74], "Si106": [1.38, 8.44, 3.24], "Br110": [8.1, 7.35, 1.76]}}, {"charge": "+1", "unpaired_electrons": 1, "carriers": "some trapped elsewhere in the film", "formation_energy_in_r2scan_ev": 2.54, "correction_included_in_hse06_ev": 0.36, "bonds_of_the_added_Br": "Si at 2.23 Å", "atoms_with_most_spin": [{"atom": "Si83", "spin": 0.57, "from_the_added_atom_angstrom": 2.8, "bonds": "N at 1.72, N at 1.74, N at 1.78 Å"}, {"atom": "Br110", "spin": 0.12}], "other_minima": [{"uncorrected_energy_over_this_in_hse06_ev": 0.7, "unpaired_electrons": 1}], "unpaired_electrons_tried_in_either_method": [1], "starts": {"HSE06": 3, "r²SCAN": 16}, "largest_force_ev_per_angstrom": 0.014, "relaxed_positions_of_atoms_that_moved_over_0.15_angstrom": {"N16": [0.26, 9.24, 6.83], "N23": [0.08, 6.39, 5.59], "N29": [10.66, 7.8, 3.11], "N32": [10.56, 7.31, 0.22], "N34": [9.28, 7.96, 5.43], "N36": [8.79, 5.64, 9.99], "N40": [9.94, 4.23, 0.8], "N41": [2.84, 6.46, 0.82], "O46": [10.6, 3.29, 9.32], "O49": [5.85, 7.12, 3.66], "O54": [0.89, 5.08, 2.36], "O57": [1.35, 2.83, 1.4], "O61": [9.69, 3.61, 5.48], "O63": [5.34, 7.0, 0.96], "O64": [9.2, 5.48, 3.77], "Si67": [9.17, 3.84, 3.98], "Si72": [6.18, 6.47, 2.21], "Si76": [10.44, 7.65, 6.64], "Si83": [9.56, 5.96, 0.67], "Si86": [9.31, 4.02, 10.01], "Si92": [9.92, 6.85, 4.27], "Si98": [4.45, 6.21, 10.75], "Br110": [7.82, 7.88, 1.66]}}, {"charge": "0", "unpaired_electrons": 0, "carriers": "on or beside the defect", "lowest_of_the_charges_tried_at_fermi_levels": "above 2.26 eV and below 3.70 eV", "formation_energy_in_r2scan_ev": 3.42, "bonds_of_the_added_Br": "Si at 2.34 Å", "shortest_new_or_shortened_unbridged_contacts_between_the_films_cations": ["Si72–Si83 at 2.64 Å"], "unpaired_electrons_tried_in_either_method": [0, 2], "starts": {"HSE06": 1, "r²SCAN": 21}, "largest_force_ev_per_angstrom": 0.009, "relaxed_positions_of_atoms_that_moved_over_0.15_angstrom": {"N5": [3.25, 0.41, 8.97], "N16": [0.33, 9.25, 6.92], "N23": [0.08, 6.41, 5.66], "N29": [10.57, 7.81, 3.17], "N30": [2.92, 0.71, 0.99], "N32": [10.2, 7.34, 0.35], "N34": [9.31, 8.02, 5.53], "N39": [9.28, 0.27, 4.36], "O44": [9.0, 10.18, 6.96], "O45": [9.96, 9.87, 1.35], "O47": [2.45, 10.66, 6.41], "O49": [6.41, 7.17, 3.47], "O59": [7.67, 0.35, 2.16], "O60": [5.23, 0.03, 2.17], "O62": [5.19, 11.23, 10.6], "O64": [9.19, 5.51, 3.86], "Si72": [6.72, 6.29, 2.05], "Si73": [6.4, 0.37, 1.03], "Si76": [10.47, 7.68, 6.74], "Si78": [3.68, 10.77, 10.57], "Si81": [8.82, 9.72, 5.4], "Si82": [4.01, 1.11, 2.27], "Si83": [9.01, 6.1, 0.75], "Si92": [9.91, 6.89, 4.39], "Si100": [10.61, 8.42, 1.58], "Si105": [10.38, 10.31, 7.84], "Br110": [7.22, 9.42, 0.04]}}, {"charge": "−1", "unpaired_electrons": 1, "carriers": "some trapped elsewhere in the film", "lowest_of_the_charges_tried_at_fermi_levels": "above 3.70 eV", "formation_energy_in_r2scan_ev": 6.35, "correction_included_in_hse06_ev": 0.1, "bonds_of_the_added_Br": "Si at 2.33 Å", "atoms_with_most_spin": [{"atom": "Si92", "spin": 0.59, "from_the_added_atom_angstrom": 5.0, "bonds": "O at 1.67, N at 1.69, N at 1.75 Å"}], "other_minima": [{"uncorrected_energy_over_this_in_hse06_ev": 1.56, "unpaired_electrons": 1}], "unpaired_electrons_tried_in_either_method": [1], "starts": {"HSE06": 2, "r²SCAN": 18}, "largest_force_ev_per_angstrom": 0.021, "relaxed_positions_of_atoms_that_moved_over_0.15_angstrom": {"N5": [3.25, 0.41, 8.97], "N16": [0.31, 9.22, 6.89], "N30": [2.91, 0.71, 0.99], "N32": [10.18, 7.36, 0.31], "N34": [9.31, 8.01, 5.5], "N39": [9.27, 0.27, 4.36], "O44": [8.98, 10.19, 6.97], "O45": [9.97, 9.92, 1.3], "O47": [2.45, 10.63, 6.41], "O49": [6.23, 7.18, 3.45], "O59": [7.66, 0.35, 2.16], "O60": [5.23, 0.03, 2.17], "O62": [5.18, 11.23, 10.6], "O64": [9.29, 5.5, 3.89], "Si72": [6.7, 6.31, 2.06], "Si73": [6.4, 0.37, 1.03], "Si76": [10.48, 7.6, 6.67], "Si78": [3.67, 10.76, 10.57], "Si81": [8.82, 9.7, 5.41], "Si82": [4.0, 1.11, 2.28], "Si83": [9.02, 6.11, 0.74], "Si92": [9.22, 7.16, 3.97], "Si105": [10.39, 10.28, 7.81], "Br110": [7.22, 9.42, 0.04]}}], "notes_on_the_results": {"warnings": ["In Si₃N₄, in both HSE06 and r²SCAN, a longer search lowered a few sites of defects in place of N by 2 eV or more, as the network rebonded about them, so these formation energies are the least settled."]}}